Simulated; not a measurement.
{"material": "Cu₃Au(111) on Mo₂B(101) (CuAl₂ structure)", "family": "metal films on borides", "design": {"metal": "Cu3Au(111)", "substrate": "Mo2B(101)"}, "interface": "Cu₃Au(111) on Mo₂B(101) (CuAl₂ structure)", "metal_structure": "L1₂", "model": "A clean film on a clean face, at 0 K. It is strained to a common cell with at least six of its atoms to a layer, and never to a smaller one or a multiple of that, even where the two lattices match, so it usually meets the face at many different sites. The work of adhesion is the work to part them, or twice the metal's surface energy if that is less. The contact angle follows from it by the Young–Dupré equation.", "method": "r²SCAN+rVV10 with PAW at 450 eV, in the DFT code. The learned potential PET-MAD searched for the face's reconstruction and the film's placing, and DFT relaxed the lowest that it found, with the ceramic's lower half held and the film's outer layers rigid. There is no dipole correction. Each material's crystal and surface energy, and an insulator's band edges, were calculated once beforehand, and aren't among this design's timed runs.", "check_against_measurements": {"summary": "The work of adhesion was compared with published wetting, mostly read at second hand (Samsonov 1973, Passerone 2006 and 2007, and others). Nearly all is of liquid drops, whose works were divided by 0.78, the median ratio of the liquids' measured tensions to the calculated surface energies. On 18 pairs, changes were 1.21 J/m² off, against 1.36 for predicting none. All 18 were calculated to wet fully, though 13 were measured at over 90°, perhaps on oxidised faces. Each value is then twice the metal's surface energy, whatever the substrate. With one disputed pair, Cu on TiB₂, the method is no better than predicting no change. The height is unchecked. Those pairs are all on TiB₂, ZrB₂ and HfB₂, so the other borides are unchecked, as are films of Sb, Bi and compounds.", "properties": {"work of adhesion": {"bar": "missed, with an error in a change of 1.21 J/m² where at most 0.45 was allowed, and 55% of signs right where 80% were needed", "least_change_taken_as_resolved": "1.3 J/m²"}}}, "warnings": ["The film is perfectly ordered, and none of its elements is let gather at a face. Its contact angle is only formal."], "caution": "Some of these results are doubtful; see the notes after them.", "work_of_adhesion_J_per_m2": 3.26, "work_to_part_J_per_m2": 3.5, "work_to_part_before_sides_relax_J_per_m2": 4.34, "work_to_part_by_PET_MAD_J_per_m2": 2.81, "given_back_as_sides_relax_J_per_m2": {"film": 0.74, "ceramic": 0.1}, "contact_angle_degrees": 0, "metal_surface_energy_J_per_m2": 1.63, "ceramic_surface_energy_mean_of_both_faces_J_per_m2": 3.54, "first_layer_above_highest_ceramic_atom_angstrom": 1.79, "first_layer_to_nearest_ceramic_atom": {"Au–Mo": {"least_angstrom": 2.56, "mean_angstrom": 2.74, "film_atoms": 5, "film_atoms_near_the_least": 5, "near_means_within_angstrom": 0.35}, "Au–B": {"least_angstrom": 2.29, "mean_angstrom": 3.04, "film_atoms": 5, "film_atoms_near_the_least": 1, "near_means_within_angstrom": 0.35}, "Cu–Mo": {"least_angstrom": 2.47, "mean_angstrom": 2.63, "film_atoms": 15, "film_atoms_near_the_least": 15, "near_means_within_angstrom": 0.35}, "Cu–B": {"least_angstrom": 2.1, "mean_angstrom": 2.92, "film_atoms": 15, "film_atoms_near_the_least": 7, "near_means_within_angstrom": 0.35}}, "in_the_top_angstrom_of_a_cell_of_the_bare_face": "2 Mo and 1 B", "area_angstrom2": 120.8, "film_principal_strains": [0.0396, -0.028], "angle_as_laid_between_film_shortest_in_plane_bond_and_face_shortest_repeat_degrees": 19.4, "k_mesh": [3, 2, 1], "crystals": ["Mo₂B is indexed in I4/mcm, with a = 5.530 Å, c = 4.740 Å, as DFT relaxed it. It started from the Crystallography Open Database's entry 1511240, which PET-MAD relaxed first.", "Cu₃Au is indexed in Pm-3m, with a = 3.716 Å, as DFT relaxed it. It started from the Crystallography Open Database's entry 9013496, which PET-MAD relaxed first."], "structure_relaxed_by_PET_MAD": {"cell_angstrom": [[9.145, 0.0, 0.0], [-3.685, 13.213, 0.0], [0.0, 0.0, 28.93]], "elements": ["Mo", "Mo", "Mo", "Mo", "Mo", "Mo", "B", "B", "B", "B", "B", "B", "Mo", "Mo", "Mo", "Mo", "Mo", "Mo", "Mo", "Mo", "Mo", "Mo", "Mo", "Mo", "B", "B", "B", "B", "B", "B", "Mo", "Mo", "Mo", "Mo", "Mo", "Mo", "Mo", "Mo", "Mo", "Mo", "Mo", "Mo", "B", "B", "B", "B", "B", "B", "Mo", "Mo", "Mo", "Mo", "Mo", "Mo", "Mo", "Mo", "Mo", "Mo", "Mo", "Mo", "B", "B", "B", "B", "B", "B", "Mo", "Mo", "Mo", "Mo", "Mo", "Mo", "Mo", "Mo", "Mo", "Mo", "Mo", "Mo", "B", "B", "B", "B", "B", "B", "Mo", "Mo", "Mo", "Mo", "Mo", "Mo", "Mo", "Mo", "Mo", "Mo", "Mo", "Mo", "B", "B", "B", "B", "B", "B", "Mo", "Mo", "Mo", "Mo", "Mo", "Mo", "Cu", "Cu", "Cu", "Cu", "Cu", "Cu", "Cu", "Cu", "Cu", "Cu", "Cu", "Cu", "Cu", "Cu", "Cu", "Au", "Au", "Au", "Au", "Au", "Cu", "Cu", "Cu", "Cu", "Cu", "Cu", "Cu", "Cu", "Cu", "Cu", "Cu", "Cu", "Cu", "Cu", "Cu", "Au", "Au", "Au", "Au", "Au", "Cu", "Cu", "Cu", "Cu", "Cu", "Cu", "Cu", "Cu", "Cu", "Cu", "Cu", "Cu", "Cu", "Cu", "Cu", "Au", "Au", "Au", "Au", "Au", "Cu", "Cu", "Cu", "Cu", "Cu", "Cu", "Cu", "Cu", "Cu", "Cu", "Cu", "Cu", "Cu", "Cu", "Cu", "Au", "Au", "Au", "Au", "Au"], "positions_angstrom": [[0.323, 4.518, 5.5], [-0.905, 8.922, 5.5], [1.552, 0.114, 5.5], [4.896, 4.518, 5.5], [3.668, 8.922, 5.5], [6.124, 0.114, 5.5], [1.335, 2.44, 5.777], [0.107, 6.844, 5.777], [-1.121, 11.248, 5.777], [5.908, 2.44, 5.777], [4.68, 6.844, 5.777], [3.451, 11.248, 5.777], [3.723, 1.814, 5.97], [2.494, 6.218, 5.97], [1.266, 10.623, 5.97], [8.295, 1.814, 5.97], [7.067, 6.218, 5.97], [5.838, 10.623, 5.97], [2.578, 3.872, 7.101], [1.349, 8.277, 7.101], [0.121, 12.681, 7.101], [7.15, 3.872, 7.101], [5.922, 8.277, 7.101], [4.693, 12.681, 7.101], [0.343, 3.2, 7.365], [-0.885, 7.604, 7.365], [-2.114, 12.009, 7.365], [4.916, 3.2, 7.365], [3.687, 7.604, 7.365], [2.459, 12.009, 7.365], [1.426, 1.185, 7.744], [0.197, 5.589, 7.744], [-1.031, 9.994, 7.744], [5.998, 1.185, 7.744], [4.77, 5.589, 7.744], [3.541, 9.994, 7.744], [3.704, 1.85, 8.937], [2.475, 6.254, 8.937], [1.247, 10.659, 8.937], [8.276, 1.85, 8.937], [7.048, 6.254, 8.937], [5.819, 10.659, 8.937], [-0.955, 4.197, 9.232], [-2.183, 8.601, 9.232], [-3.412, 13.006, 9.232], [3.617, 4.197, 9.232], [2.389, 8.601, 9.232], [1.161, 13.006, 9.232], [1.331, 3.638, 9.521], [0.103, 8.042, 9.521], [-1.126, 12.447, 9.521], [5.904, 3.638, 9.521], [4.675, 8.042, 9.521], [3.447, 12.447, 9.521], [1.371, 1.3, 10.783], [0.145, 5.696, 10.776], [-1.088, 10.104, 10.758], [5.941, 1.298, 10.782], [4.713, 5.695, 10.775], [3.489, 10.1, 10.758], [3.698, 0.691, 10.965], [2.466, 5.087, 10.96], [1.241, 9.491, 10.94], [8.274, 0.687, 10.953], [7.039, 5.084, 10.957], [5.81, 9.489, 10.946], [3.546, 3.05, 11.361], [2.319, 7.447, 11.346], [1.086, 11.861, 11.352], [8.127, 3.044, 11.362], [6.889, 7.449, 11.344], [5.67, 11.858, 11.35], [1.229, 3.801, 12.559], [0.003, 8.181, 12.501], [-1.224, 12.6, 12.522], [5.802, 3.786, 12.536], [4.579, 8.187, 12.526], [3.354, 12.588, 12.496], [2.3, 1.778, 12.996], [1.063, 6.16, 13.015], [-0.155, 10.573, 12.968], [6.876, 1.778, 12.99], [5.64, 6.174, 12.979], [4.417, 10.572, 12.961], [0.052, 1.059, 13.16], [-1.184, 5.503, 13.131], [-2.408, 9.88, 13.109], [4.627, 1.07, 13.174], [3.376, 5.513, 13.151], [2.162, 9.892, 13.106], [3.5, 3.216, 14.379], [2.243, 7.605, 14.393], [1.03, 11.933, 14.46], [8.11, 3.202, 14.391], [6.857, 7.569, 14.432], [5.593, 11.918, 14.467], [1.308, 2.49, 14.462], [0.064, 6.903, 14.442], [-1.183, 11.288, 14.379], [5.882, 2.526, 14.49], [4.635, 6.91, 14.488], [3.394, 11.284, 14.388], [2.383, 0.399, 14.872], [1.004, 4.838, 14.965], [-0.155, 9.218, 14.843], [6.903, 0.378, 14.832], [5.674, 4.872, 14.883], [4.467, 9.247, 14.848], [9.809, 7.213, 16.56], [1.22, 17.826, 17.298], [1.174, 12.456, 17.062], [5.526, 9.899, 17.097], [5.622, 14.561, 15.931], [0.968, 9.791, 17.054], [5.375, 7.131, 16.646], [1.013, 14.682, 15.989], [5.683, 12.381, 17.064], [5.438, 16.722, 17.091], [7.615, 8.441, 16.941], [3.289, 5.756, 15.959], [8.198, 13.822, 17.316], [3.379, 11.212, 16.487], [3.018, 16.204, 16.562], [3.064, 8.368, 16.988], [7.628, 5.625, 16.763], [3.475, 13.79, 17.377], [7.96, 11.207, 16.663], [-1.045, 16.424, 16.974], [3.812, 6.891, 19.0], [4.529, 17.73, 19.175], [4.192, 12.198, 19.17], [8.558, 9.664, 19.048], [-0.24, 15.071, 19.226], [3.958, 9.583, 19.13], [8.431, 7.028, 19.016], [4.47, 15.216, 19.101], [-0.446, 12.233, 19.147], [-0.16, 17.559, 19.258], [1.598, 8.256, 19.136], [6.077, 5.735, 19.114], [1.866, 13.634, 19.236], [6.456, 11.002, 19.136], [6.745, 16.321, 19.208], [6.17, 8.316, 19.105], [1.429, 5.653, 18.544], [6.487, 13.669, 19.165], [1.833, 10.98, 19.136], [2.149, 16.263, 19.095], [2.451, 9.618, 21.285], [6.846, 6.975, 21.285], [2.806, 14.903, 21.285], [7.201, 12.26, 21.285], [-1.589, 17.546, 21.285], [2.273, 6.975, 21.285], [2.983, 17.546, 21.285], [2.628, 12.26, 21.285], [7.023, 9.618, 21.285], [7.378, 14.903, 21.285], [4.648, 8.296, 21.285], [9.043, 5.654, 21.285], [5.003, 13.582, 21.285], [0.253, 10.939, 21.285], [0.608, 16.224, 21.285], [9.221, 8.296, 21.285], [4.471, 5.654, 21.285], [0.431, 13.582, 21.285], [4.826, 10.939, 21.285], [5.181, 16.224, 21.285], [9.894, 6.975, 23.43], [1.459, 17.546, 23.43], [1.104, 12.26, 23.43], [5.499, 9.618, 23.43], [5.854, 14.903, 23.43], [0.926, 9.618, 23.43], [5.322, 6.975, 23.43], [1.282, 14.903, 23.43], [5.676, 12.26, 23.43], [6.032, 17.546, 23.43], [7.696, 8.296, 23.43], [2.946, 5.654, 23.43], [8.051, 13.582, 23.43], [3.302, 10.939, 23.43], [3.656, 16.224, 23.43], [3.124, 8.296, 23.43], [7.519, 5.654, 23.43], [3.479, 13.582, 23.43], [7.874, 10.939, 23.43], [-0.916, 16.224, 23.43]]}, "structure_relaxed_by_DFT": {"cell_angstrom": [[9.145, 0.0, 0.0], [-3.685, 13.213, 0.0], [0.0, 0.0, 28.93]], "elements": ["Mo", "Mo", "Mo", "Mo", "Mo", "Mo", "B", "B", "B", "B", "B", "B", "Mo", "Mo", "Mo", "Mo", "Mo", "Mo", "Mo", "Mo", "Mo", "Mo", "Mo", "Mo", "B", "B", "B", "B", "B", "B", "Mo", "Mo", "Mo", "Mo", "Mo", "Mo", "Mo", "Mo", "Mo", "Mo", "Mo", "Mo", "B", "B", "B", "B", "B", "B", "Mo", "Mo", "Mo", "Mo", "Mo", "Mo", "Mo", "Mo", "Mo", "Mo", "Mo", "Mo", "B", "B", "B", "B", "B", "B", "Mo", "Mo", "Mo", "Mo", "Mo", "Mo", "Mo", "Mo", "Mo", "Mo", "Mo", "Mo", "B", "B", "B", "B", "B", "B", "Mo", "Mo", "Mo", "Mo", "Mo", "Mo", "Mo", "Mo", "Mo", "Mo", "Mo", "Mo", "B", "B", "B", "B", "B", "B", "Mo", "Mo", "Mo", "Mo", "Mo", "Mo", "Cu", "Cu", "Cu", "Cu", "Cu", "Cu", "Cu", "Cu", "Cu", "Cu", "Cu", "Cu", "Cu", "Cu", "Cu", "Au", "Au", "Au", "Au", "Au", "Cu", "Cu", "Cu", "Cu", "Cu", "Cu", "Cu", "Cu", "Cu", "Cu", "Cu", "Cu", "Cu", "Cu", "Cu", "Au", "Au", "Au", "Au", "Au", "Cu", "Cu", "Cu", "Cu", "Cu", "Cu", "Cu", "Cu", "Cu", "Cu", "Cu", "Cu", "Cu", "Cu", "Cu", "Au", "Au", "Au", "Au", "Au", "Cu", "Cu", "Cu", "Cu", "Cu", "Cu", "Cu", "Cu", "Cu", "Cu", "Cu", "Cu", "Cu", "Cu", "Cu", "Au", "Au", "Au", "Au", "Au"], "positions_angstrom": [[0.323, 4.518, 5.5], [-0.905, 8.922, 5.5], [1.552, 0.114, 5.5], [4.896, 4.518, 5.5], [3.668, 8.922, 5.5], [6.124, 0.114, 5.5], [1.335, 2.44, 5.777], [0.107, 6.844, 5.777], [-1.121, 11.248, 5.777], [5.908, 2.44, 5.777], [4.68, 6.844, 5.777], [3.451, 11.248, 5.777], [3.723, 1.814, 5.97], [2.494, 6.218, 5.97], [1.266, 10.623, 5.97], [8.295, 1.814, 5.97], [7.067, 6.218, 5.97], [5.838, 10.623, 5.97], [2.578, 3.872, 7.101], [1.349, 8.277, 7.101], [0.121, 12.681, 7.101], [7.15, 3.872, 7.101], [5.922, 8.277, 7.101], [4.693, 12.681, 7.101], [0.343, 3.2, 7.365], [-0.885, 7.604, 7.365], [-2.114, 12.009, 7.365], [4.916, 3.2, 7.365], [3.687, 7.604, 7.365], [2.459, 12.009, 7.365], [1.426, 1.185, 7.744], [0.197, 5.589, 7.744], [-1.031, 9.994, 7.744], [5.998, 1.185, 7.744], [4.77, 5.589, 7.744], [3.541, 9.994, 7.744], [3.704, 1.85, 8.937], [2.475, 6.254, 8.937], [1.247, 10.659, 8.937], [8.276, 1.85, 8.937], [7.048, 6.254, 8.937], [5.819, 10.659, 8.937], [-0.955, 4.197, 9.232], [-2.183, 8.601, 9.232], [-3.412, 13.006, 9.232], [3.617, 4.197, 9.232], [2.389, 8.601, 9.232], [1.161, 13.006, 9.232], [1.331, 3.638, 9.521], [0.103, 8.042, 9.521], [-1.126, 12.447, 9.521], [5.904, 3.638, 9.521], [4.675, 8.042, 9.521], [3.447, 12.447, 9.521], [1.371, 1.296, 10.786], [0.144, 5.683, 10.779], [-1.092, 10.097, 10.757], [5.941, 1.293, 10.779], [4.71, 5.685, 10.776], [3.486, 10.09, 10.758], [3.707, 0.687, 10.956], [2.471, 5.081, 10.955], [1.248, 9.487, 10.936], [8.282, 0.683, 10.948], [7.046, 5.079, 10.95], [5.817, 9.484, 10.942], [3.537, 3.042, 11.348], [2.313, 7.44, 11.335], [1.083, 11.855, 11.34], [8.123, 3.039, 11.353], [6.884, 7.44, 11.335], [5.667, 11.853, 11.34], [1.238, 3.774, 12.55], [0.013, 8.152, 12.49], [-1.218, 12.571, 12.506], [5.811, 3.758, 12.526], [4.587, 8.155, 12.518], [3.359, 12.56, 12.489], [2.303, 1.757, 12.982], [1.072, 6.137, 13.003], [-0.152, 10.553, 12.936], [6.881, 1.762, 12.98], [5.643, 6.156, 12.965], [4.422, 10.553, 12.938], [0.059, 1.041, 13.152], [-1.178, 5.494, 13.131], [-2.4, 9.86, 13.105], [4.633, 1.05, 13.161], [3.388, 5.502, 13.15], [2.173, 9.874, 13.103], [3.505, 3.202, 14.337], [2.255, 7.609, 14.362], [1.03, 11.921, 14.43], [8.111, 3.196, 14.365], [6.861, 7.56, 14.409], [5.594, 11.904, 14.445], [1.305, 2.487, 14.468], [0.077, 6.893, 14.43], [-1.184, 11.28, 14.366], [5.88, 2.516, 14.483], [4.64, 6.904, 14.497], [3.392, 11.276, 14.378], [2.382, 0.386, 14.844], [1.006, 4.841, 14.965], [-0.161, 9.221, 14.81], [6.893, 0.366, 14.801], [5.68, 4.862, 14.854], [4.461, 9.241, 14.824], [9.768, 7.269, 16.483], [1.245, 17.853, 17.278], [1.183, 12.451, 17.012], [5.526, 9.889, 17.063], [5.606, 14.525, 15.876], [0.986, 9.803, 17.004], [5.4, 7.137, 16.63], [1.008, 14.675, 15.963], [5.679, 12.372, 17.028], [5.437, 16.671, 17.028], [7.616, 8.449, 16.914], [3.298, 5.76, 15.952], [8.217, 13.812, 17.273], [3.366, 11.197, 16.473], [3.0, 16.194, 16.528], [3.063, 8.344, 16.963], [7.652, 5.596, 16.718], [3.493, 13.794, 17.337], [7.945, 11.194, 16.652], [-0.998, 16.412, 16.938], [3.823, 6.877, 18.971], [4.574, 17.726, 19.118], [4.198, 12.194, 19.123], [8.575, 9.657, 19.004], [-0.228, 15.063, 19.17], [3.971, 9.572, 19.085], [8.48, 7.01, 18.962], [4.475, 15.203, 19.067], [-0.434, 12.228, 19.1], [-0.163, 17.562, 19.209], [1.602, 8.219, 19.085], [6.122, 5.73, 19.073], [1.877, 13.628, 19.18], [6.472, 10.998, 19.083], [6.755, 16.329, 19.149], [6.189, 8.306, 19.056], [1.465, 5.614, 18.249], [6.503, 13.67, 19.106], [1.85, 10.973, 19.079], [2.157, 16.254, 19.044], [2.468, 9.611, 21.216], [6.863, 6.968, 21.216], [2.823, 14.896, 21.216], [7.218, 12.253, 21.216], [-1.572, 17.538, 21.216], [2.291, 6.968, 21.216], [3.001, 17.538, 21.216], [2.646, 12.253, 21.216], [7.041, 9.611, 21.216], [7.396, 14.896, 21.216], [4.666, 8.289, 21.216], [9.061, 5.647, 21.216], [5.021, 13.574, 21.216], [0.271, 10.932, 21.216], [0.626, 16.217, 21.216], [9.238, 8.289, 21.216], [4.488, 5.647, 21.216], [0.448, 13.574, 21.216], [4.843, 10.932, 21.216], [5.198, 16.217, 21.216], [9.912, 6.968, 23.361], [1.476, 17.538, 23.361], [1.122, 12.253, 23.361], [5.516, 9.611, 23.361], [5.872, 14.896, 23.361], [0.944, 9.611, 23.361], [5.339, 6.968, 23.361], [1.299, 14.896, 23.361], [5.694, 12.253, 23.361], [6.049, 17.538, 23.361], [7.714, 8.289, 23.361], [2.964, 5.647, 23.361], [8.069, 13.575, 23.361], [3.319, 10.932, 23.361], [3.674, 16.217, 23.361], [3.142, 8.289, 23.361], [7.537, 5.647, 23.361], [3.497, 13.575, 23.361], [7.892, 10.932, 23.361], [-0.898, 16.217, 23.361]]}, "work_of_adhesion_is_capped": "The calculated work to part is larger than the metal's own work of cohesion, so the work of adhesion is the latter. The work to part is the interface's, and a margin of under about 0.1 J/m² doesn't settle which would break first.", "notes_on_the_results": {"warnings": ["The first layer has been pulled out of shape. For 2 of its 15 Cu, the nearest atom of the film's other layers is 3.45 to 3.46 Å away, against 2.61 Å as it was laid. Parting the film just behind that layer wasn't calculated."]}, "run_times": ["search of a film's placings with PET-MAD (188 atoms): 180 s on 16 vCPUs (AMD EPYC).", "r²SCAN+rVV10 relaxation of a slab, 5 runs (80 to 188 atoms): 80 to 2,775 s each on 16 vCPUs (AMD EPYC, Intel Xeon)."]}